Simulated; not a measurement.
{"material": "amorphous Al₇₉Hf₁₆Ta₅ oxide", "nominal_atomic_percent": {"Al": 30.04, "Hf": 6.08, "O": 61.98, "Ta": 1.9}, "how_its_cells_were_made": "The learned potential PET-MAD-S 1.6 cooled 6 melts of about 100 atoms (starting temperature 3200 to 3600 K) at 70 to 78 K/ps, with its pressure corrected to DFT's, to 45% of their starting temperature, and then to 300 K in a few ps. VASP, in r²SCAN+rVV10 without spin, then relaxed each glass's atoms and volume at 0 K. Springs kept the hot anions from pairing. So fast a quench leaves more disorder than a real glass has, and the composition may really crystallise or unmix.", "cell": "Number 6 of 6. One cell's values scatter about the glass's.", "atoms_in_the_cell": {"Al": 30, "Hf": 6, "O": 62, "Ta": 2}, "structure": {"method": "A learned potential's quench, last relaxed in r²SCAN+rVV10 by our DFT code.", "cubic_cell_side_angstrom": 10.265, "positions_angstrom": {"Al": [[0.43, 1.38, 2.1], [9.41, 6.05, 8.09], [8.98, 0.98, 4.93], [8.31, 8.69, 6.82], [2.64, 9.77, 0.87], [6.84, 6.33, 5.47], [8.0, 0.84, 1.82], [7.77, 8.99, 3.79], [3.83, 4.97, 0.57], [7.37, 6.19, 2.52], [5.53, 8.54, 7.43], [1.0, 6.96, 10.26], [3.92, 2.76, 5.06], [7.96, 7.76, 10.12], [3.25, 2.68, 2.5], [5.24, 7.76, 10.23], [3.76, 6.37, 5.78], [6.42, 3.53, 1.73], [1.14, 2.57, 4.72], [6.74, 5.15, 9.39], [3.69, 7.82, 2.64], [7.89, 3.55, 6.92], [4.53, 5.38, 3.47], [6.29, 1.13, 5.81], [9.38, 5.18, 4.46], [3.33, 9.17, 5.27], [4.97, 3.55, 7.66], [1.54, 0.99, 6.9], [0.9, 7.72, 6.47], [2.83, 9.22, 8.38]], "Hf": [[4.26, 1.88, 10.03], [9.89, 3.05, 9.21], [5.31, 0.29, 2.6], [0.06, 9.83, 9.45], [0.39, 4.5, 1.78], [7.08, 0.67, 9.01]], "O": [[6.88, 7.6, 6.72], [0.28, 1.3, 5.62], [1.88, 8.55, 9.92], [7.97, 6.36, 9.02], [8.67, 9.7, 8.19], [9.46, 7.36, 6.85], [0.16, 3.84, 4.11], [7.27, 7.27, 3.99], [8.0, 4.98, 5.53], [3.22, 6.73, 4.07], [1.33, 3.77, 8.21], [3.85, 4.82, 6.9], [9.68, 8.02, 10.25], [1.68, 1.94, 3.18], [3.52, 3.98, 3.86], [6.21, 4.89, 2.84], [9.47, 8.55, 3.06], [8.19, 2.29, 8.35], [4.15, 6.2, 1.91], [2.14, 8.72, 2.36], [6.97, 7.14, 1.14], [5.28, 5.74, 5.07], [4.68, 3.38, 1.3], [6.85, 2.0, 2.42], [6.25, 10.18, 7.14], [4.29, 8.26, 8.67], [4.36, 1.7, 3.75], [1.12, 9.19, 7.62], [5.25, 2.57, 6.13], [0.63, 1.37, 8.45], [8.64, 9.54, 5.31], [3.82, 3.81, 9.16], [0.26, 6.49, 4.72], [9.28, 1.01, 3.13], [2.22, 6.53, 6.67], [3.5, 1.04, 1.55], [5.22, 5.96, 9.84], [7.17, 9.61, 2.23], [5.85, 0.81, 0.41], [9.28, 4.38, 7.66], [4.22, 9.2, 3.73], [2.34, 3.93, 1.45], [8.91, 5.37, 2.75], [10.06, 2.67, 1.08], [8.65, 0.58, 0.19], [2.59, 5.95, 9.98], [0.96, 0.25, 0.92], [7.84, 2.08, 5.75], [3.08, 0.0, 6.69], [7.26, 4.0, 0.31], [10.13, 4.94, 10.23], [0.79, 6.48, 8.52], [6.51, 4.41, 7.76], [5.52, 2.02, 8.52], [3.09, 0.38, 9.43], [4.37, 8.77, 1.19], [2.41, 2.44, 5.93], [6.47, 0.1, 4.41], [6.61, 8.69, 9.39], [0.95, 6.53, 1.81], [4.35, 8.04, 6.17], [1.59, 8.66, 5.03]], "Ta": [[2.39, 5.21, 8.22], [0.79, 7.75, 3.36]]}}, "density": {"method": "The volume that VASP's r²SCAN+rVV10 gave after the learned potential's quench.", "known_error": "It was 4% from the measured density (root mean square) in 45 oxide glasses and dense films.", "g_per_cm3": 4.97}, "thermal_conductivity": {"method": "Calculated by the harmonic theory of Allen and Feldman, in r²SCAN+rVV10 without spin, by our plane-wave PAW DFT code. That relaxed the cell's atoms again at its volume, to 0.003 eV/Å, and found its force constants by perturbation theory, at 500 eV and Γ. They were interpolated to 4×4×4 wavevectors, with the long-ranged forces of the Born charges. A mode's diffusivity sums its couplings to the others by the heat flux, and we gave that sum's delta function a Gaussian's standard deviation of 1.4 meV, which is four spacings of the lower half of the modes. The modes have Bose–Einstein statistics, and the structure is frozen at every temperature. Anharmonicity, the long free paths of sound waves, any electrons' heat and a film's interfaces are left out.", "known_error": "It usually reads low, and it failed its check on films. For about 55 bulk oxide glasses at room temperature, it gave a median 0.8 of the measured value, and 0.65 to 1.1 for eight in ten. About a quarter of those were measured as diffusivities, which we multiplied by our own heat capacities. For 19 oxide and nitride films the median was 0.8 too, but that range was 0.5 to 1.6, and it predicted the changes between one laboratory's films no better than assuming none. In–Zn and In–Ga–Zn oxides read 0.45 to 0.75, and no oxide of Hf or Zr could be checked. Other temperatures are nearly unchecked, and the cold values can be much lower still, as Si₃N₄'s was at 100 K.", "at_300_k_w_per_m_k": 1.23, "along_x_y_and_z_at_300_k_w_per_m_k": [1.27, 1.2, 1.2], "by_temperature_w_per_m_k": {"100 K": 0.458, "150 K": 0.729, "200 K": 0.944, "250 K": 1.11, "300 K": 1.23, "400 K": 1.38, "500 K": 1.47, "600 K": 1.53}}, "dielectric_response": {"method": "Perturbation theory in r²SCAN+rVV10 by our DFT code, on a shifted 2×2×2 mesh, with the ions' part from the harmonic modes at Γ. One soft mode can dominate that part in a cell.", "known_error": "These weren't themselves checked against measurements. In 356 oxide cells both constants were a median 2% above those of a method in VASP, whose static constant erred by about 25% against measured oxides. That one was 1.6 to 1.8 times too high for five of nine films with much La or Zr, and only 0.4 to 0.6 of the four highest measured constants, those of Nb₂O₅, SrTa₂O₆, LaLuO₃ and a bismuth borate.", "electronic_dielectric_constant": 3.26, "static_dielectric_constant": 13.3, "mean_born_charges_e": {"Al": 2.88, "Hf": 4.63, "O": -2.0, "Ta": 4.88}}, "run_times": ["r²SCAN+rVV10 relaxation, perturbation theory with a field and Allen–Feldman sums in our DFT code (100 atoms): 390 s on 16 vCPUs (AMD EPYC)."]}